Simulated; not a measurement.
{"formula": "Li5Pt2H9", "space_group": "I4/mcm", "property": "effective masses", "method": {"name": "r²SCAN without spin–orbit coupling or phonons, as the bare bands' conductivity masses, averaged over each edge's carriers at 300 K", "program": "The DFT code and BoltzTraP2 26.3.1"}, "notes": ["A carrier's mass is the harmonic mean over directions.", "The distance to the next band is the least at one k-point, among the states within 0.1 eV of the edge.", "Spin–orbit coupling on its heavy atoms can change the masses markedly.", "Coordinates of k are in the reciprocal axes of the conventional cell."], "caution": "Some of these results are doubtful; see the notes after them.", "structure": {"cell": {"a": 8.314, "c": 8.465}, "sites": [["Li", "4c", 0, 0, 0], ["Li", "16l", 0.149, 0.649, 0.1581], ["Pt", "8h", 0.3421, 0.8421, 0], ["H", "4d", 0, 0.5, 0], ["H", "32m", 0.0743, 0.2283, 0.1353]], "relaxed_in": "r²SCAN", "starting_structure": "a calculated one from the Materials Project"}, "values": {"electron_mass_mₑ": 0.41, "electron_masses_by_direction_mₑ": {"in the ab plane": 0.54, "along c": 0.27}, "electron_density_of_states_mass_mₑ": 0.43, "effective_density_of_conduction_states_at_300_K_per_cm3": 7e+18, "conduction_bottom_at": "Γ", "distance_to_the_next_conduction_band_eV": 2.9, "hole_mass_mₑ": 1.5, "hole_masses_by_direction_mₑ": {"in the ab plane": 2.1, "along c": 0.93}, "hole_density_of_states_mass_mₑ": 2.3, "effective_density_of_valence_states_at_300_K_per_cm3": 8.7e+19, "valence_top_at": "zone-boundary point k = (0, 0, 1)", "distance_to_the_next_valence_band_eV": 0.5}, "ground_state": {"method": "r²SCAN", "program": "dft", "energy_above_hull_meV_per_atom": 4, "magnetic_order": "none"}, "notes_on_the_results": {"notes": ["The gap of these bands, 0.15 eV, is well under HSE06's with spin–orbit coupling, 0.78, so a light band's mass is probably too light.", "The remaining notes are on the crystal's structure and ground state.", "In r²SCAN, a gap as narrow as this crystal's is often half the real one, or less."], "on_the_method": {"known_error": "These bands' gap is far from HSE06's, which our tests don't cover, and a light band's mass can then be off by a factor of two or more."}}, "run_times": {"this_property": ["r²SCAN single point with band energies, 6 runs (32 atoms, 72 k-points): from 8 s (bands at 27 k-points) to 36 s (bands at 320 k-points) on 16 vCPUs (AMD EPYC), summing to 1.7 min.", "BoltzTraP2, band interpolation and Boltzmann transport (32 atoms, 3 bands, 375 irreducible k-points): 7 s on 4 vCPUs (Intel Xeon).", "Together these used 28 vCPU-minutes."]}}